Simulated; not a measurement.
{"formula": "C6H8CaO7", "space_group": "C2/m", "property": "spin–orbit splittings at the band edges", "method": {"name": "r²SCAN with spin–orbit coupling", "program": "dft", "known_error": "In our tests on 11 semiconductors with no atom heavier than tellurium, r²SCAN's split-off energies were typically 5% under the measured ones (in Carrier and Wei, arXiv:cond-mat/0403409), while its gaps are usually too narrow, and its spin splittings have had only one test against measurement (Sakano et al., arXiv:1205.3005)."}, "notes": ["The bands, and so the gap, were made self-consistent with spin–orbit coupling, with no atom moved.", "The crystal has an inversion, which with time reversal keeps every level twofold, so no band's spins are split.", "The remaining notes are on the crystal's structure and ground state.", "The gap in r²SCAN+rVV10 is typically 20 to 30% too narrow, by our tests."], "values": {"r²SCAN_gap_without_the_coupling_eV": 1.58, "r²SCAN_gap_with_the_coupling_eV": 1.58, "valence_top_at": "Γ", "conduction_bottom_at": "Γ", "valence_spin_splitting_meV": 0, "valence_spin_splitting_coefficient_α_eV_Å": 0, "conduction_spin_splitting_meV": 0, "conduction_spin_splitting_coefficient_α_eV_Å": 0}, "structure": {"cell": {"a": 14.015, "b": 7.235, "c": 8.64, "beta": 107.43}, "sites": [["Ca", "4i", 0.2253, 0, 0.0886], ["H", "4g", 0, 0.1502, 0], ["H", "4h", 0, 0.1496, 0.5], ["H", "4i", 0.055, 0, 0.2539], ["H", "4i", 0.1626, 0, 0.3838], ["H", "8j", 0.1183, 0.1093, 0.7702], ["H", "8j", 0.2359, 0.1068, 0.6391], ["C", "4g", 0, 0.2992, 0], ["C", "4h", 0, 0.2994, 0.5], ["C", "8j", 0.0806, 0.3945, 0.6028], ["C", "8j", 0.0895, 0.3945, 0.0262], ["O", "4i", 0.098, 0, 0.8206], ["O", "4i", 0.1261, 0, 0.2669], ["O", "4i", 0.2449, 0, 0.577], ["O", "8j", 0.1553, 0.3183, 0.7023], ["O", "8j", 0.1739, 0.3194, 0.0486]], "relaxed_in": "r²SCAN+rVV10", "starting_structure": "a measured one from the Crystallography Open Database"}, "ground_state": {"method": "r²SCAN+rVV10", "program": "dft", "energy_above_hull_meV_per_atom": 164, "magnetic_order": "none"}, "notes_on_the_results": {"notes": ["Without the coupling, neither edge is a threefold level that lies clear of the other bands, so no split-off energy is given."]}, "run_times": {"this_property": ["r²SCAN single point, 2 runs (44 atoms): 7 s (30 k-points) and 12 s (100 k-points) on 16 vCPUs (AMD EPYC).", "r²SCAN single point with band energies, 2 runs (44 atoms, 30 k-points): 9 s (bands at 5 k-points) and 17 s (bands at 74 k-points) on 16 vCPUs (AMD EPYC).", "r²SCAN+SOC single point with band energies (44 atoms, 30 k-points, with a search for the band edges over many further k-points): 34 s on 16 vCPUs (AMD EPYC).", "Together these used 21 vCPU-minutes."]}}